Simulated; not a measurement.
{"formula": "NaLaCo4P4", "space_group": "P4/mmm", "property": "magnetic ground state among collinear orders", "method": {"name": "r²SCAN", "program": "dft", "known_error": "On metals of V to Ni other than oxides and halides in our tests, it told rightly whether a magnet has a net moment or is an antiferromagnet in 82 of 96, made strong magnets' net moments 14% too large on average, and gave moments to 13 of 22 that have no magnetic order. Its competing phases and elements may have used any of our builds. Put on one zero, their energies agreed within 0.13 meV per atom in nine of ten, but about one magnetic run in fifty ended in another state."}, "notes": ["The moments are spins alone, and a site's is that within a sphere whose radius is about 0.4 of its atom's shortest bond.", "The polarisation is averaged over about 0.1 eV.", "Moments that are too large can reverse the polarisation's sign, as they do in iron.", "r²SCAN puts the magnetic metals Cr, Fe and Co too low in energy beside many of their compounds, so one that has been made can seem unstable, most of all where that element is among its competing phases.", "In our tests r²SCAN made most magnetic metals' net moments too large, a few by over half. A weak moment can be several times too large, and even a large one may not be real."], "caution": "Some of these results are doubtful; see the notes after them.", "values": {"magnetic_order": "ferromagnetic", "kind_of_order_is_decided_in_this_method": false, "net_moment_μB_per_formula_unit": 2.39, "magnetisation_T": 0.19, "site_moments_μB": {"La": 0.1, "Co": 0.58}, "spin_polarisation_at_fermi_level_percent": 14, "list_of_orders": [{"order": "spins opposed in none of the Co–Co pairs at 2.67 Å, all at 4.69 Å and none at 5.59 Å", "energy_meV_per_magnetic_atom": -2.9}, {"order": "parallel spins", "energy_meV_per_magnetic_atom": 0}, {"order": "spins opposed in none of the Co–Co pairs at 2.67 Å, all at 4.69 Å and all at 5.59 Å", "energy_meV_per_magnetic_atom": 3.9}, {"order": "spins opposed in none of the Co–Co pairs at 2.67 Å, none at 4.69 Å and all at 5.59 Å", "energy_meV_per_magnetic_atom": 4.1}]}, "structure": {"cell": {"a": 3.775, "c": 10.278}, "sites": [["Na", "1a", 0, 0, 0], ["La", "1d", 0.5, 0.5, 0.5], ["Co", "4i", 0, 0.5, 0.228], ["P", "2g", 0, 0, 0.3368], ["P", "2h", 0.5, 0.5, 0.1178]], "relaxed_in": "r²SCAN", "starting_structure": "a calculated one, made by putting other elements into a structure from the Materials Project or the Crystallography Open Database and relaxing it with the learned potential PET-OMat"}, "ground_state": {"method": "r²SCAN", "program": "dft", "energy_above_hull_meV_per_atom": 8}, "notes_on_the_results": {"notes": ["By their coarse meshes of k-points, the list's energies can be several meV off.", "The magnetic order is undecided, since the lowest states are too close to rank with confidence. One of them has opposed spins and no net moment, and the values are for another.", "This is the lowest state found from 15 collinear starts. The list's distances and energies, per Co, are from rougher runs with fewer k-points, on the structure relaxed from parallel spins. With the full k-points, and relaxed only where that promised a gain, the best other state lies 0.3 meV per Co higher. The list leaves out further states, from +25 up."]}}